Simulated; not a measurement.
{"formula": "Mg3Ga2S6", "space_group": "R3", "property": "surface energy and band edges", "of": {"face": "(0 1 -1 2)", "terminations": ["half a plane of S, with Mg at 0.53 Å beneath it as cut", "half a plane of S, with Ga at 1.30 Å beneath it as cut"]}, "method": {"name": "r²SCAN on a slab", "program": "dft"}, "notes": ["The cut leaves half of one plane on each side, and a face that ends in a whole plane can have very different values.", "The cut breaks 3.9 Ga–S (2.29 to 2.30 Å) and 3.9 Mg–S (2.46 to 2.48 Å) bonds per nm², for the two new faces together.", "The slab's two sides differ, so its energy and stress are their means, and any pair of numbers is in the order of the terminations.", "The slab is bare and stoichiometric. A learned potential (PET-OMat) chose its cut.", "The remaining notes are on the crystal's structure and ground state.", "The gap in r²SCAN is typically 20 to 30% too narrow, by our tests."], "caution": "Some of these results are doubtful; see the notes after them.", "values": {"mean_surface_energy_J_per_m2": null, "ionisation_energy_eV": null, "electron_affinity_eV": null}, "structure": {"cell": {"a": 6.847, "c": 18.776}, "sites": [["Mg", "9b", 0.0048, 0.3163, 0], ["Ga", "3a", 0, 0, 0.1697], ["Ga", "3a", 0, 0, 0.5062], ["S", "3a", 0, 0, 0.2916], ["S", "3a", 0, 0, 0.6289], ["S", "3a", 0, 0, 0.9505], ["S", "9b", 0.0366, 0.3352, 0.1314]], "relaxed_in": "r²SCAN", "starting_structure": "a calculated one, made by putting other elements into a structure from the Materials Project or the Crystallography Open Database and relaxing it with the learned potential PET-OMat", "slab": {"atoms": 44, "thickness_A": 20.1, "surface_cell": {"a": 6.85, "b": 7.4, "gamma": 90.0}}}, "ground_state": {"method": "r²SCAN", "program": "dft", "energy_above_hull_meV_per_atom": 54, "magnetic_order": "none"}, "notes_on_the_results": {"notes": ["As cut, the slab has an electric field inside, from a polar cut or from charge that passes between its sides, and it wasn't relaxed. Another termination of this face needn't have one. Such a field tilts a slab's levels, and makes its energy depend on its thickness. So its figures are unreliable, and none is given as a value."], "on_the_method": {"known_error": "None applies, since it gives no value."}}, "run_times": {"this_property": ["The learned potential PET-OMat, first guess at the structure, which DFT may not use (11 atoms): 16 s on 4 vCPUs (AMD EPYC).", "The learned potential PET-OMat, screening and relaxations of candidate slabs, 4 runs (at most 128 atoms): from 58 s (1 face) to 7.3 min (14 faces) on 16 vCPUs, summing to 11 min.", "r²SCAN single point, 19 runs: from 11 s (55 atoms, 6 k-points, cell with vacuum) to 6.6 min (66 atoms, 40 k-points, cell with vacuum) on 16 vCPUs, summing to 25 min.", "r²SCAN single point, 5 runs: from 26 s (11 atoms, 45 k-points) to 2.3 min (33 atoms, 4 k-points, cell with vacuum) on 4 vCPUs (Intel Xeon), summing to 5.7 min.", "r²SCAN relaxation in a fixed cell, 7 runs (cell with vacuum): from 21 s (55 atoms, 6 k-points, 6 steps) to 2.2 min (66 atoms, 6 k-points, 6 steps) on 16 vCPUs, summing to 9.3 min.", "r²SCAN single point with band energies, 3 runs (bands at 17 k-points, cell with vacuum): from 69 s (55 atoms, 6 k-points) to 5.4 min (66 atoms, 40 k-points) on 16 vCPUs (Intel Xeon), summing to 9.3 min.", "r²SCAN single point with band energies, 2 runs (11 atoms, bands at 1 k-point): 12 s (3×3×3 k-mesh) and 15 s (50 k-points) on 4 vCPUs (Intel Xeon).", "HSE06 single point with band energies (11 atoms, 50 k-points, bands at 1 k-point): 11 s on 16 vCPUs (AMD EPYC).", "HSE06 single point, 3 runs (cell with vacuum): from 71 s (33 atoms, 4 k-points) to 4.3 min (44 atoms, 6 k-points) on 16 vCPUs (Intel Xeon), summing to 6.8 min.", "Together these used 17 vCPU-hours.", "These runs were for 5 cuts of its faces together."]}}